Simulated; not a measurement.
{"formula": "Cu4AuZn", "space_group": "P6/mmm", "property": "relaxed structure and formation energy", "method": {"name": "r²SCAN", "program": "dft", "known_error": "On alloys and other crystals with few anions or none in our tests, it missed measured formation enthalpies by 0.05 eV per atom and volumes by 1.5% on average. Its competing phases and elements may have used any of our builds. Put on one zero, their energies agreed within 0.13 meV per atom in nine of ten, but about one magnetic run in fifty ended in another state."}, "notes": ["A learned potential took the relaxation's first steps, and DFT finished it. No distortion of lower symmetry was looked for, except any that an order of spins or orbitals brings, so the crystal may be unstable against one.", "The values with spin–orbit coupling rest on a further run, with no atom moved. All the others leave it out.", "The hull is built from a list of measured and predicted phases of these elements, in the same method. Most of those were relaxed by a learned potential and then loosely by DFT, which in a few left the potential's cell as it was.", "In our tests the cohesive energies of 22 transition metals missed by 0.4 eV per atom on average, and a compound carries its elements' errors in proportion.", "The states at the Fermi level are averaged over about 0.1 eV.", "The formation energy is relative to fcc Cu, fcc Au and hcp Zn."], "caution": "Some of these results are doubtful; see the notes after them.", "values": {"formation_energy_eV_per_atom": -0.028, "energy_above_hull_meV_per_atom": 54, "cohesive_energy_eV_per_atom": 3.44, "band_gap_eV": 0.0, "states_at_fermi_level_per_eV_per_atom": 0.28, "unenhanced_sommerfeld_coefficient_mJ_per_K2_per_mol_of_atoms": 0.67, "density_g_per_cm3": 11.06, "volume_Å3_per_atom": 12.93, "magnetic_order": "none", "formation_energy_with_spin_orbit_eV_per_atom": -0.037, "band_gap_with_spin_orbit_eV": 0.0, "states_at_fermi_level_with_spin_orbit_per_eV_per_atom": 0.28, "dimensions_of_bonding": 3, "is_polar": false, "nearest_neighbours_Å": {"Cu–Cu": 2.41, "Au–Zn": 2.57}, "neighbours": {"Cu": "5 Cu (3 at 2.41, 1 at 2.51 and 1 at 2.64 Å), 3 Zn at 2.72 Å and 3 Au at 2.75 Å", "Au": "2 Zn at 2.57 Å and 12 Cu at 2.75 Å", "Zn": "2 Au at 2.57 Å and 12 Cu at 2.72 Å"}, "lowest_mixture_of_other_formulas": [{"formula": "Cu2AuZn", "space_group": "P4/mmm", "share_of_atoms": 0.667, "formation_energy_eV_per_atom": -0.124, "structure_is_from": "Alexandria"}, {"formula": "Cu", "share_of_atoms": 0.333}], "energy_above_that_mixture_meV_per_atom": 54}, "structure": {"cell": {"a": 4.171, "c": 5.15}, "sites": [["Cu", "4h", "1/3", "2/3", 0.2563], ["Au", "1a", 0, 0, 0], ["Zn", "1b", 0, 0, 0.5]], "relaxed_in": "r²SCAN", "before_relaxation": {"source": "a calculated one from the Alexandria database", "space_group": "P6/mmm", "cell": {"a": 4.226, "c": 5.234}, "sites": [["Cu", "4h", "1/3", "2/3", 0.2558], ["Au", "1a", 0, 0, 0], ["Zn", "1b", 0, 0, 0.5]]}}, "notes_on_the_results": {"notes": ["Another structure of this formula, one from Alexandria in space group P2_1/m, lies 45 meV per atom below the crystal. That structure has a formation energy of −0.074 eV per atom and 12.8 Å³ per atom, and is listed with 12 atoms in its primitive cell. On its own mesh of k-points, that structure's gap is zero in r²SCAN.", "No lower state came from starting with parallel spins."]}, "run_times": {"relaxation_and_ground_state": ["The learned potential PET-MAD, first guess at the structure, which DFT may not use (6 atoms): 11 s on 4 vCPUs (AMD EPYC).", "r²SCAN single point, 5 runs (6 atoms): from 7 s (567 k-points, light settings) to 12 s (1,440 k-points) on 4 vCPUs (Intel Xeon), summing to 49 s.", "r²SCAN relaxation (6 atoms, 567 k-points, 6 steps): 14 s on 4 vCPUs (Intel Xeon).", "r²SCAN relaxation (6 atoms, 1,440 k-points, 4 steps): 10 s on 16 vCPUs (Intel Xeon).", "r²SCAN single point with band energies (6 atoms, 800 k-points, bands at 228 k-points): 18 s on 4 vCPUs (Intel Xeon).", "r²SCAN single point with density of states (6 atoms, 294 k-points, 2,352-point k-mesh for the density of states): 10 s on 4 vCPUs (Intel Xeon).", "r²SCAN+SOC single point with density of states (6 atoms, 294 k-points, 2,352-point k-mesh for the density of states): 10 s on 16 vCPUs (Intel Xeon).", "Together these used 12 vCPU-minutes."]}}